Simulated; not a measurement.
{"formula": "BaTiTeO6", "space_group": "P312", "property": "piezoelectric response", "method": {"name": "r²SCAN, from the Berry phases and stresses of strained cells, the Born charges and the vibrations at Γ, at 0 K", "program": "dft", "known_error": "In our tests of r²SCAN on three crystals like wurtzite, d₃₃ was 2 to 20% from the measured one, and a soft crystal's coefficients, or those whose electrons' and atoms' parts largely cancel, can be much further off."}, "notes": ["The coefficients are the independent ones of one domain, in Voigt's notation, with x along a and y in the plane of a and b. e is for a held strain, and d for a free crystal. Both change sign in the inverted crystal.", "The values leave out spin–orbit coupling.", "The remaining notes are on the crystal's structure and ground state.", "The gap in r²SCAN is typically 20 to 30% too narrow, by our tests."], "caution": "Some of these results are doubtful; see the notes after them.", "values": {"largest_longitudinal_e_C_per_m2": 0.08, "largest_longitudinal_d_pC_per_N": 0.8, "largest_shear_d_pC_per_N": 1.7, "size_of_hydrostatic_d_pC_per_N": 0.0, "largest_longitudinal_g_mV_m_per_N": 6.5, "largest_thickness_coupling_k2_percent": 0.0, "largest_shear_thickness_coupling_k2_percent": 0.1, "largest_clamped_film_e31f_C_per_m2": 0.12, "largest_harvesting_figure_GPa": 0.12, "e_C_per_m2": {"e14": 0.02, "e22": -0.08}, "d_pC_per_N": {"d14": -0.3, "d22": -0.8}, "elastic_constants_GPa": {"C11": 209, "C12": 105, "C13": 52.2, "C33": 110, "C44": 35.2, "C15": -17.8}}, "structure": {"cell": {"a": 5.233, "c": 5.748}, "sites": [["Ba", "1a", 0, 0, 0], ["Ti", "1d", "1/3", "2/3", 0.5], ["Te", "1f", "2/3", "1/3", 0.5], ["O", "6l", 0.3937, 0.0057, 0.6904]], "relaxed_in": "r²SCAN", "starting_structure": "a calculated one, made by putting other elements into a structure from the Materials Project or the Crystallography Open Database and relaxing it with the learned potential PET-OMat"}, "ground_state": {"method": "r²SCAN", "program": "dft", "energy_above_hull_meV_per_atom": 0, "magnetic_order": "none"}, "notes_on_the_results": {"notes": ["The longitudinal e is largest in size along the lattice's [1 −1 0], at −0.08 C/m². Of that, −0.03 comes from the electrons with the atoms held, and −0.05 from the atoms' shifts, to which the vibration at 424 cm⁻¹ (88% O and 12% Te, by kinetic energy) gives −0.40.", "A plate's most nearly longitudinal thickness vibration has a coupling k² of under 0.1%, however the plate is cut. A shear thickness vibration's k² is up to 0.1%, with the normal along (x, y, z) = (−1.00, 0.00, 0.10). Its motion is along (x, y, z) = (0.00, 1.00, 0.00), with an e of 0.08 C/m² in size and a stiffness at zero field of 48.7 GPa. The static permittivity along that normal is 14.3.", "In a film that its substrate holds in the plane, the transverse coefficient e₃₁,f, which is the charge on its faces for a stretch in the plane, is up to 0.12 C/m² in size, with the film's normal along the lattice's [1 −1 0]. With that normal, e₃₁,f is +0.12 C/m² for a stretch along (x, y, z) = (0.50, 0.86, 0.11), against +0.02 for one across that. Of the +0.12, +0.05 comes from the electrons with the atoms held, and +0.07 from the atoms' shifts, to which the vibration at 424 cm⁻¹ (88% O and 12% Te, by kinetic energy) gives +0.52. The harvesting figure e₃₁,f²/ε is up to 0.12 GPa, with the normal along the lattice's [1 −1 0], where the film's relative permittivity is 14.4.", "In size, the largest longitudinal d is 0.8 pC/N, along the lattice's [1 −1 0]. The largest voltage coefficient g of a plate with electrodes on its faces, which is d over the free crystal's permittivity, both along its normal, is 6.5 mV m/N, along the lattice's [1 −1 0]. The largest shear coefficient of any cut is 1.7 pC/N in size, with the field along (x, y, z) = (−1.00, 0.00, 0.10), and the shear in a plane that contains the field. The crystal isn't polar, so an equal pressure on all sides gives no polarisation.", "No total e here reaches 0.1 C/m², and two programs' values can differ by 0.02 C/m², so e and the figures that follow from it are rough."]}, "run_times": {"this_property": ["r²SCAN DFPT Γ-point phonons, permittivity and Born charges with their ground state (9 atoms, 5×5×5 k-mesh, further k-points of its own for the field's response): 22 s on 16 vCPUs (AMD EPYC).", "r²SCAN single point with Berry-phase polarisation, 5 runs (9 atoms, 5×5×5 k-mesh): 7 to 10 s each on 4 vCPUs (AMD EPYC), summing to 45 s.", "Together these used 8.9 vCPU-minutes."]}}